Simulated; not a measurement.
{"step": "CoCp(CO)2* → Co(cyclo[CCHCHCHCH])(CO)2* + H*", "covered_by": "(Cp)*, 3 in the cell, or 2.0 a nm²", "abbreviations": {"Cp": "cyclopentadienyl, C5H5"}, "face": "CoSi₂(111)", "about": "Part of a network of reactions for the thermal atomic layer deposition of CoSi2 on itself. The slab was cut from the crystal at rev-vdW-DF2's lattice (a = 5.349 Å), and is 10.7 Å thick, with its lowest 50% of atoms held and Si outermost. In rev-vdW-DF2 it had the lowest surface energy of 18 endings of 9 low-index faces that aren't polar, each in its smallest cell, at chemical potentials midway between those of the film's equilibria with its two neighbouring solids. In rev-vdW-DF2's tests of this slab with Cl, CO and an adatom, a finer k-mesh than the energies' moved an energy of adsorption by up to 0.02 eV (1.6%), a wider cell (where the site was the same) by 0.01 eV (1.2%), and more held layers by 0.09 eV (7.5%), where the percentages are of those energies' mean size.", "method": "Plane-wave PAW DFT in our DFT code. rev-vdW-DF2 made the structures and vibrations, from starts that learned potentials proposed, and r²SCAN+rVV10, optB88-vdW and RPBE are single points on those structures. optB88-vdW is close kin to rev-vdW-DF2, so their agreement shows little. RPBE has no dispersion, so it binds large fragments too weakly, to the slab and to each other. A star marks what is adsorbed. Energies are electronic, with no zero-point energy unless they say so. PET-MAD ran with D3 dispersion. The slab is Co48Si96, with its lowest 72 atoms held, in a cell of 1.49 nm² by 30 Å, with a dipole correction. Its k-mesh is 2×2 shifted for structures and 3×3 shifted for energies, which are extrapolated from a Gaussian smearing of 0.2 eV. Each energy had a search for lower electronic states. rev-vdW-DF2's also tested for a magnet, and the other methods have spin only where it found one. In a bond or a structure the slab's atoms are marked (s) and the layer's (l), and z is from the slab's highest atom under the layer alone. Atoms count as bonded within 1.22 times the sum of their covalent radii plus 0.1 Å, and hollows of different stacking aren't told apart. Wavenumbers are with the slab held still, so by the reduced mass the stretch of a bond to one of its atoms is too low, by up to about half where that atom is much the lighter. The layer is held still too, so the stretch of a heavy atom's bond to one of its light atoms can be several times too low. The layer's copies are spectators, and whatever the equation names is added to them. Every structure has that same count, which stay whole on the slab but are arranged anew, and its energy is taken against the layer alone, as its own search arranged it, which needn't be the lowest way. What is added can squeeze the spectators into the rest of a small cell, which can cost more than on a wide face at this coverage. Only a metal atom that is added, bare or in a complex, may bond to spectators, and not if one of its ligands is their like. Any other bond to one counts as another species, and so as another step. Whether such a layer would form, or last at a process's temperature, isn't tested here. Each reactant and product is at its lowest found, in a cell of its own with the whole layer. But CoCp(CO)2* was sought by landing the free molecule, so a lower form may lie behind a barrier. A path may pass through such a form, and the values still count from the given one.", "the_layer_alone_in_rev-vdW-DF2": {"copies_by_their_bonds": {"C to 1 Co and 1 Si (×2); C to 1 Si": 3}}, "search": "The learned potential PET-MAD began 18 scans and 40 guesses with the bonds half made, tried tops in 96 further arrangements of the spectators, and refined the lowest. DFT tried 2 of its lowest paths, and a lower one may exist. Moves between sites, of the spectators too, are taken to be faster than the step.", "known_errors": ["Against 15 barriers of small molecules on Ru, Rh, Ir and NiAl, derived from measurements (three are those of functionals that match molecular beams, one of them RPBE), the mean absolute error was 0.41 eV (46% of the mean size) in rev-vdW-DF2, 0.50 (55%) in r²SCAN+rVV10, 0.35 (39%) in optB88-vdW and 0.16 (18%) in RPBE. On average rev-vdW-DF2 put the 7 from the gas 0.56 eV (77%) too low, the 5 splittings on the surface 0.29 eV (31%) too low and the 3 recombinations 0.28 eV (22%) too high. In rev-vdW-DF2, 29 differences between them of over 0.2 eV (0.87 on average) were 58% off, and 86% had the right sign. So rev-vdW-DF2 missed our pass mark (0.2 eV and 25%, with differences under 50% off and 85% right in sign). RPBE met it. Trends between faces are barely tested. No measured case had a halogen, a precursor or a large ligand, or was on Mo or a silicide.", "In all 26 whole reactions that were checked against tabulated enthalpies (of metal halides, carbonyls and RuO₄), all four methods put the way from the gaseous precursor to the film too far uphill, by a mean 1.6 to 1.9 eV a molecule (47% to 57% of the mean size). Their spread doesn't show this error, and how it's shared among the steps is unknown.", "That check is of clean faces. Among spectators only two values were checked, water's binding among O on Ru and CO's barrier to burning among O on Rh (with 0.44 of a layer, against the measured 0.5), and the mean absolute error was 0.18 eV (20% of the mean size) in rev-vdW-DF2, 0.33 (37%) in r²SCAN+rVV10, 0.18 (21%) in optB88-vdW and 0.27 (30%) in RPBE. These are too few for a pass.", "A lower arrangement may exist. A fragment that is no step's reactant has seldom had such a start.", "Of 161 random states and tops on covered faces, a search twice as long from another seed found one lower by over 0.1 eV for 29 (18%), by 1.12 eV at most, and only a higher one for 25. It found one for 1 of the 2 that had none.", "In 14 random cases with no spin in the narrower cells, VASP's r²SCAN+rVV10 gave the saddles' heights over their two ends within 0.008 eV of this program's on average (1.0% of their mean size), and 0.04 eV at worst."], "outcome": "The top is a saddle that was converged on DFT's forces, with a negative curvature along its mode. DFT relaxations from its two sides gave the structures before and after it. Those could stop at 0.05 eV/Å, so either may be a shelf and no true minimum.", "top_above_the_reactants_eV": {"covered": {"rev-vdW-DF2": 1.02, "r²SCAN+rVV10": 1.17, "optB88-vdW": 0.99, "RPBE": 1.08, "range": "0.18 eV, 17% of their mean size (0.18 eV without RPBE)"}, "clean": {"rev-vdW-DF2": 0.79, "r²SCAN+rVV10": 0.64, "optB88-vdW": 0.96, "RPBE": 1.02}}, "top_above_the_free_molecule_eV": {"covered": {"rev-vdW-DF2": -0.19, "r²SCAN+rVV10": -0.16, "optB88-vdW": -0.37, "RPBE": 1.56, "range": "1.93 eV, 339% of their mean size (0.21 eV without RPBE)", "signs": "differ, but only by RPBE's"}, "clean": {"rev-vdW-DF2": -0.53, "r²SCAN+rVV10": -0.98, "optB88-vdW": -0.36, "RPBE": 1.07}}, "rise_of_the_top_from_the_clean_face_eV": {"rev-vdW-DF2": 0.34, "r²SCAN+rVV10": 0.82, "optB88-vdW": -0.01, "RPBE": 0.49, "range": "0.83 eV, 200% of their mean size (0.83 eV without RPBE)", "signs": "too near zero to tell"}, "entrance": "PET-MAD pressed the molecule through the layer onto the slab and lifted it off in several ways, and DFT relaxed only the highest point of the lowest one or two, with the height of its centre held and springs that keep its bonds from stretching far, which can raise it. A point whose layer then moved by over 0.8 Å is passed over, so the easiest way in may be lower. It lay 4.3 Å from the slab, and at 0.04 eV against the free molecule in rev-vdW-DF2. So no clear barrier over the gas was seen, but the potential may hide one further in.", "rates": {"about": "By transition-state theory, at kT/h over the highest in free energy of the top and the two sides, with no tunnelling, diffusion or count of equivalent paths. Where two fragments meet, a constant is per site, and is to be multiplied by both coverages. The adsorbate's atoms vibrate harmonically on a rigid slab, with imaginary modes and those under 50 cm⁻¹ raised to that, which understates the entropy of what is loosely bound. They leave out the layer's own vibrations and the entropy of its arrangements. The products apart have no energy here, so no rise to them is counted.", "°C": [200, 300, 400], "forward": {"rev-vdW-DF2_zero_point_change_to_the_top_eV": -0.16, "rev-vdW-DF2_prefactor_over_the_top_at_300_°C_per_s": "2.3e+12", "log10_rate_constant_per_s": {"rev-vdW-DF2": [3.1, 4.8, 6.0], "r²SCAN+rVV10": [1.6, 3.5, 4.9], "optB88-vdW": [3.5, 5.1, 6.2], "RPBE": [2.5, 4.3, 5.5], "range": [1.9, 1.6, 1.3], "range_without_RPBE": [1.9, 1.6, 1.3]}}, "from_the_gas": {"about": "Of an ideal gas that is trapped at every collision, and then either leaves or takes this step, on 15 sites a nm². It assumes a free way to where the path begins, which may be a ready hole in the layer, so the real chance may be orders of magnitude lower.", "collisions_per_site_and_s_at_10_Pa": [6000.0, 5500.0, 5000.0], "log10_chance_per_collision_if_the_way_in_is_free": {"rev-vdW-DF2": [-3.2, -3.6, -3.9], "r²SCAN+rVV10": [-3.5, -3.8, -4.1], "optB88-vdW": [-1.3, -2.0, -2.5], "RPBE": [-21.8, -19.0, -17.0], "range": [20.5, 17.0, 14.5], "range_without_RPBE": [2.2, 1.8, 1.6]}}}, "in_rev-vdW-DF2": {"apart": {"CoCp(CO)2*": "Co to 1 Co and 1 Si; C to 1 Co"}, "along_the_path": {"before": {"eV_against_the_top_on_the_structures_mesh": -0.92, "parting_C10–H11_Å": 1.09, "bonded": "Co to 1 Co and 1 Si; C to 1 Co"}, "top": {"eV_against_the_top_on_the_structures_mesh": 0.0, "parting_C10–H11_Å": 1.41, "bonded": "Co to 1 Co and 1 Si; C to 1 Co and 1 Si; H to 1 Co; C to 1 Co"}, "after": {"eV_against_the_top_on_the_structures_mesh": -0.33, "parting_C10–H11_Å": 2.12, "bonded": "Co to 1 Co and 1 Si; C to 1 Co and 1 Si; H to 1 Co and 1 Si; C to 1 Co"}}, "at_the_top": {"bonds_to_the_slab_Å": {"Co1–Si(s)": [2.31], "Co1–Co(s)": [2.6], "C10–Co(s)": [2.06], "C10–Si(s)": [2.33], "H11–Co(s)": [1.55], "C12–Co(s)": [1.84]}, "own_bonds_Å": {"Co1–C2": 2.09, "Co1–C4": 2.11, "C2–C4": 1.42, "Co1–C6": 2.08, "C4–C6": 1.43, "Co1–C8": 2.11, "C6–C8": 1.43, "Co1–C10": 2.15, "C2–C10": 1.46, "C8–C10": 1.45, "Co1–C12": 2.0, "C12–O13": 1.19, "Co1–C14": 1.74, "C14–O15": 1.16}, "bader_charge_e": -0.63, "bader_charges_e": {"Co1": 0.48, "C2": -0.13, "C4": -0.09, "C6": -0.09, "C8": -0.11, "C10": -0.31, "C12": 0.65, "O13": -1.13, "C14": 0.92, "O15": -1.13}, "work_function_eV": {"the_layer_alone": 4.05, "with_it": 4.11}, "wavenumbers_cm-1": "496i 65 79 93 94 116 143 180 205 236 245 341 346 365 390 414 447 488 500 516 548 569 606 795 808 816 821 882 901 985 1025 1051 1097 1167 1270 1325 1381 1395 1727 1757 1969 3091 3131 3145 3186", "to_the_nearest_spectators_Å": ["H9–H(l) 1.87", "H3–H(l) 2.27", "H11–H(l) 2.43"], "structure_Å": "Co1 0.00 0.00 2.12; C2 -1.70 -1.21 2.28; H3 -2.64 -0.97 1.80; C4 -1.31 -0.80 3.58; H5 -1.90 -0.20 4.26; C6 0.02 -1.25 3.78; H7 0.63 -1.08 4.67; C8 0.42 -2.01 2.63; H9 1.39 -2.48 2.50; C10 -0.64 -2.00 1.65; H11 -0.91 -3.28 1.15; C12 -1.05 1.63 1.61; O13 -1.55 2.39 2.38; C14 1.37 0.96 2.59; O15 2.28 1.54 3.01; Co(s) -0.72 1.10 -0.12; Si(s) 0.52 -0.80 0.02; Co(s) -0.71 -2.71 -0.28; H(l) 3.26 -2.62 2.54; H(l) -4.52 -0.35 2.90; H(l) -1.08 -5.29 2.50"}}, "notes": ["In RPBE the reactant lies above the free molecule at this structure, so barriers and rates from that state mean little there."], "run_times": ["a search for a fragment's layers with the learned potential PET-MAD (244 atoms): 6,794 s on 16 vCPUs (AMD EPYC).", "anneals by molecular dynamics, and relaxations with a learned potential, and not DFT (174 atoms): 115 s on one shared H100.", "relaxations with a learned potential, and not DFT (174 atoms): 3 s on one shared H100.", "rev-vdW-DF2 relaxation of a slab in our DFT code, 5 runs (174 atoms): 118 to 1,166 s each on 16 vCPUs (AMD EPYC, Intel Xeon).", "rev-vdW-DF2 single point on a slab in our DFT code, with a search for lower electronic states, 3 runs (174 to 189 atoms): 163 to 893 s each on 16 vCPUs (AMD EPYC, Intel Xeon).", "a search for a fragment's poses with the learned potential PET-MAD (159 atoms): 2,742 s on 16 vCPUs (AMD EPYC).", "a search for a step's saddles with the learned potential PET-MAD, 2 runs (159 to 189 atoms): 2,851 to 4,001 s each on 16 vCPUs (AMD EPYC).", "a search for a fragment's poses among spectators with the learned potential PET-MAD (189 atoms): 2,494 s on 16 vCPUs (AMD EPYC).", "rev-vdW-DF2 search for a saddle and its ends in our DFT code, with the learned potential PET-MAD choosing the steps (189 atoms): 2,799 s on 16 vCPUs (AMD EPYC).", "r²SCAN+rVV10 single point on a slab in our DFT code, with a search for lower electronic states, 2 runs (174 to 189 atoms): 356 to 373 s each on 16 vCPUs (AMD EPYC).", "optB88-vdW single point on a slab in our DFT code, with a search for lower electronic states, 2 runs (174 to 189 atoms): 129 to 422 s each on 16 vCPUs (AMD EPYC, Intel Xeon).", "RPBE single point on a slab in our DFT code, with a search for lower electronic states, 2 runs (174 to 189 atoms): 98 to 110 s each on 16 vCPUs (AMD EPYC).", "rev-vdW-DF2 force constants of an adsorbate by finite differences in our DFT code, 3 runs (189 atoms): 916 to 1,527 s each on 16 vCPUs (AMD EPYC, Intel Xeon)."]}